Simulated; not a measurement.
{"formula": "La2ZrN2S2", "space_group": "I4/mmm", "property": "band gap under pressure", "method": {"name": "r²SCAN, from cells of slightly less and more volume with the shape and atoms relaxed, at 0 K", "program": "dft", "known_error": "In our tests of r²SCAN on nine mostly stiff crystals without moments, the gap's dE/d ln V was on average 1.0 eV from the measured one and its dE/dP 7 meV per GPa, though a soft crystal's error per GPa can be many times that."}, "values": {"gap_slope_with_pressure_meV_per_GPa": -14.3, "gap_slope_with_log_volume_eV": 1.64, "least_direct_gap_slope_with_log_volume_eV": 1.64, "hydrostatic_bulk_modulus_GPa": 115}, "structure": {"cell": {"a": 4.272, "c": 14.745}, "sites": [["La", "4e", 0, 0, 0.3808], ["Zr", "2a", 0, 0, 0], ["N", "4c", 0, 0.5, 0], ["S", "4e", 0, 0, 0.1778]], "relaxed_in": "r²SCAN", "starting_structure": "a calculated one from the Alexandria database"}, "ground_state": {"method": "r²SCAN", "program": "dft", "energy_above_hull_meV_per_atom": 29, "band_gap_eV": 1.03, "magnetic_order": "none"}, "notes_on_the_results": {"notes": ["With 2% less and more volume (steps of 0.02 in ln V), and the shape and atoms relaxed, the pressure changes by +2.42 and −2.16 GPa, which is a bulk modulus of 115 GPa. Each 1% of volume changes a by 0.25% and c by 0.50%.", "The r²SCAN gap changes by −34 meV when squeezed and by +32 meV when stretched, so dE/d ln V is 1.64 eV and dE/dP is −14.3 meV per GPa.", "The gap stays direct, so the least direct gap has nearly the same slope.", "The remaining notes are on the crystal's structure and ground state.", "At its size, the gap in r²SCAN is typically 20 to 40% too narrow, by our tests, and can be under half the real one."]}, "run_times": {"this_property": ["r²SCAN relaxation in a fixed cell, 5 runs (7 atoms, 288 k-points): from 10 s (1 step) to 20 s (4 steps) on 4 vCPUs (AMD EPYC), summing to 74 s.", "r²SCAN single point with band energies, 3 runs (7 atoms, bands at 39 k-points): from 8 s (64 k-points) to 10 s (200 k-points) on 4 vCPUs (AMD EPYC), summing to 26 s.", "Together these used 6.7 vCPU-minutes."]}}